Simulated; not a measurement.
{"formula": "TlUSe2Cl", "space_group": "P2_1/m", "property": "refractive index and optical absorption", "method": {"name": "r²SCAN+rVV10 by independent particles, moved to HSE06's gap, without excitons, local fields, phonons or spin–orbit coupling", "program": "dft", "known_error": "We have no test on magnets, and in our tests on 54 other crystals with direct gaps over 1.2 eV, it missed the refractive index measured below the gap by 3% on average."}, "notes": ["Spin–orbit coupling, which is left out, splits a partly filled f shell, and may change the gap and this spectrum markedly.", "The onsets share the error of HSE06's gap. We have no test on such magnets, and in our tests on four magnetic dioxides of actinides HSE06 missed the measured gap by 0.3 eV on average.", "The remaining notes are on the crystal's structure and ground state.", "A partly filled 5f shell has several states in r²SCAN, and a calculation can end in one that is up to 0.1 eV per atom above the lowest, with another gap and another ranking of the magnetic orders.", "The ground state's moments on uranium are the spins alone, without the orbital moments that spin–orbit coupling brings. The real moments on uranium, and their order, may be quite different, or they may vanish.", "r²SCAN puts the filled 5f levels of uranium too high and the empty ones too low, so the real gap may be much wider than r²SCAN's.", "r²SCAN+rVV10 can choose the wrong magnetic order, or give one to a crystal that really has none."], "caution": "Some of these results are doubtful; see the notes after them.", "values": {"refractive_index_at_long_wavelengths": 2.36, "electronic_permittivity": 5.58, "refractive_index_at_589_nm": 2.53, "refractive_index_at_589_nm_by_polarisation": {"along c": 2.3, "perpendicular to the bc plane": 2.49, "along b": 2.77}, "birefringence_at_long_wavelengths": 0.304, "birefringence_at_589_nm": 0.47, "abbe_number": null, "onset_of_direct_absorption_at_1_per_μm_eV": 2.47, "onset_above_band_gap_eV": 0.13, "onset_of_direct_absorption_at_10_per_μm_eV": 3.27, "direct_absorption_at_589_nm_per_μm": 0, "efficiency_of_an_ideal_solar_cell_0.5_μm_thick_by_direct_absorption_percent": 11.7}, "structure": {"cell": {"a": 8.725, "b": 4.202, "c": 8.899, "beta": 105.82}, "sites": [["Tl", "2e", 0.1887, 0.25, 0.2501], ["U", "2e", 0.686, 0.25, 0.1631], ["Se", "2e", 0.116, 0.25, 0.8737], ["Se", "2e", 0.5403, 0.25, 0.8307], ["Cl", "2e", 0.7986, 0.25, 0.4626]], "relaxed_in": "r²SCAN+rVV10", "starting_structure": "a calculated one from the Alexandria database"}, "ground_state": {"method": "r²SCAN+rVV10", "program": "dft", "energy_above_hull_meV_per_atom": 29, "magnetic_order": "antiferromagnetic"}, "notes_on_the_results": {"notes": ["Every transition is moved up by 1.73 eV, which makes the least direct gap 2.46 eV, as in HSE06. The band gap in HSE06 is 2.34 eV, and without phonons nothing is absorbed between the two.", "The transition across r²SCAN+rVV10's least direct gap is weak: its Kane energy 2|p|²/m is 0.05 eV, as a mean over polarisations. That is summed over the 2 transitions within about 0.03 eV of the lowest. The first transition at that point whose mean Kane energy is 1 eV or more lies 2.99 eV higher.", "Some polarisation reaches 1 per μm at 2.46 eV, and at 2.97 eV all of them do, a spread of 0.50 eV. The first polarisation lies along b and the last at 7° from c, 90° apart.", "Up to 9 eV, the mean ε₂, smoothed by 0.1 eV, has peaks of 1.1 at 2.8 eV, 2.2 at 3.4 eV and 9.7 at 6.8 eV.", "The mean index rises by 0.1686 from 656 to 486 nm, for an Abbe number of 9.1, which doesn't count, since the crystal absorbs at or near those wavelengths.", "Sunlight (AM1.5G) offers 8.4 mA/cm² above the band gap of 2.34 eV, of which a film 500 nm thick on a mirror, with no reflection at its front, absorbs 6.3 by direct transitions. With only the radiative loss of a perfect absorber with that gap, a film's efficiency would be 11.7%. That is as uncertain as the absorption near the edge.", "The shift exceeds the gap that it corrects, so the strength of the absorption near the edge is uncertain. Where that absorption is strong, the index is uncertain too, even at long wavelengths. In a magnet one shift for all transitions is crude, and those within an ion's own shell, which colour many such crystals, are missing. With Tl and uranium, spin–orbit coupling could lower the edge by anything from almost nothing to about 1.2 eV, and no value from this spectrum is corrected for that. If p, d or f levels of Tl and uranium form a band edge, spin–orbit coupling mixes them, which can brighten a weak or forbidden transition, though not one that parity forbids, and can shrink the spread between polarisations. r²SCAN+rVV10 misplaces the f levels of uranium, so the transitions from or to them are unreliable.", "The remaining notes are on the crystal's structure and ground state.", "The crystal's relaxation moved far from the starting structure.", "Against the structure on which the magnetic orders were first compared, the lowest one's relaxation strains the crystal by up to 1.9%."]}, "run_times": {"this_property": ["HSE06 single point with band energies, 2 runs (20 atoms, 18 k-points, bands at 8 k-points, spin-polarised): 27 min each on 32 vCPUs (AMD EPYC).", "PBEsol+U single point, 2 runs (20 atoms, 6 k-points, spin-polarised): 35 s to 5.7 min each on 4 vCPUs (AMD EPYC).", "PBEsol+U search for the lowest filling of the orbitals (20 atoms, 6 k-points, spin-polarised, light settings): 7.0 min on 4 vCPUs (AMD EPYC).", "r²SCAN+rVV10 single point with independent-particle optics, 2 runs (20 atoms, 72 k-points, spin-polarised): 2.0 min (1 k-point for the optics, 81 empty bands) and 55 min (157 empty bands, k·p interpolation between the k-points) on 16 vCPUs (AMD EPYC).", "Together these used 45 vCPU-hours."]}}